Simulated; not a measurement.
{"formula": "SrZn2GeSi", "space_group": "I4mm", "property": "orbital make-up of the electronic states", "method": {"name": "r²SCAN, with Löwdin's projections of the states", "program": "our DFT code", "known_error": "In our tests on 61 crystals, our DFT code and VASP agreed within 0.05 eV on a centre and 1 point on a share nine times in ten, but another choice of orbitals often changes a share by 10 to 60% of itself, and typically moves a centre by 0.1 eV, or by 0.3 for an early metal's d and 0.7 for a metal's p."}, "notes": ["Our DFT code projects the states on free atoms' orbitals, made orthogonal by Löwdin's method, and our own script averages over energy, so counts and shares are approximate.", "A shell's centre is the mean energy of the middle 80% of its filled states, over all its element's atoms, and its marks are the means around their 10% and 90% points. Its count includes its share of the bonds, so a formally empty shell has one too.", "In our tests against measurement (in arXiv:1505.05245 and arXiv:2007.11150), r²SCAN put the d states of Zn and Cd 1.6 to 3.2 eV too high.", "Energies are from the Fermi level, and states are counted down to −17 eV. A shell may have gaps between its marks, so its centre is a mean and needn't be a level. Weight in a distant band can pull a mark far out, and the centre too.", "Densities of states are of both spins, and are converged to about 5%, except beside narrow peaks and in dips. Those at the Fermi level are averaged over about 0.1 eV, so beside a steep edge they take in its tail.", "The rest of the states lies in shells that aren't named, such as most elements' outer s, or in no orbital, as between the atoms. Most metals' empty p shells aren't projected on, so their neighbours' counts and shares take in part of that weight.", "The empty d shell of Sr is projected on for the shares, and not for the counts.", "The d shell of Sr is wide enough to take in part of the neighbours' states, so its weight at the Fermi level can be too high."], "values": {"filled_shells": {"Zn 3d": {"electrons_per_atom": 10.0, "centre_eV": -8.01, "lower_mark_eV": -8.4, "upper_mark_eV": -7.7}, "Ge 4s": {"electrons_per_atom": 1.6, "centre_eV": -9.22, "lower_mark_eV": -11.0, "upper_mark_eV": -3.9}, "Ge 4p": {"electrons_per_atom": 3.9, "centre_eV": -3.3, "lower_mark_eV": -7.1, "upper_mark_eV": -1.1}, "Si 3p": {"electrons_per_atom": 3.8, "centre_eV": -3.46, "lower_mark_eV": -7.3, "upper_mark_eV": -1.2}}, "states_at_the_fermi_level_per_eV_per_atom": 0.15, "mean_states_per_eV_per_atom_in_ranges_from_the_fermi_level": {"−1.5 to 0 eV": 0.23, "−0.3 to 0 eV": 0.17, "0 to 0.3 eV": 0.14, "0 to 1.5 eV": 0.32}, "shares_at_the_fermi_level_percent": {"Si 3p": 23, "Ge 4p": 23, "Sr 4d": 17, "Ge 4s": 2, "Zn 3d": 2, "the rest": 32}, "states_at_the_fermi_level_per_eV_per_atom_of_its_element": {"Sr 4d": 0.13, "Zn 3d": 0.007, "Ge 4s": 0.016, "Ge 4p": 0.17, "Si 3p": 0.17}}, "structure": {"cell": {"a": 4.361, "c": 10.309}, "sites": [["Sr", "2a", 0, 0, 0], ["Zn", "4b", 0, 0.5, 0.2484], ["Ge", "2a", 0, 0, 0.3845], ["Si", "2a", 0, 0, 0.6229]], "relaxed_in": "r²SCAN", "starting_structure": "a calculated one from the Open Quantum Materials Database"}, "ground_state": {"method": "r²SCAN", "program": "our DFT code", "energy_above_hull_meV_per_atom": 11, "magnetic_order": "none"}, "notes_on_the_results": {"notes": ["Within 1.5 eV of the Fermi level the density of states, per eV and atom and averaged over about 0.1 eV, is highest (0.47) at +0.65 eV. Within 1.5 eV of the Fermi level it is lowest (0.13) at +0.10 eV."]}, "run_times": {"this_property": ["Our DFT code, r²SCAN single point with density of states, 2 runs (5 atoms, 9×9×9 k-mesh, 16×16×16 k-mesh for the density of states): 45 to 46 s each on 4 vCPUs (AMD EPYC).", "Of these, the runs added for the analysis of the shells (methods run: r²SCAN) used 3.1 vCPU-minutes.", "Of these, the runs added for the analysis of the Fermi level (methods run: r²SCAN) used 3.0 vCPU-minutes.", "A calculation may also rest on runs that weren't added for it."]}}